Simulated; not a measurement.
{"formula": "LiTl3U2S6", "space_group": "C2/m", "property": "band gap", "method": {"name": "HSE06, without phonons or spin–orbit coupling", "program": "dft", "known_error": "We have no test on such magnets, and in our tests on four magnetic dioxides of actinides HSE06 missed the measured gap by 0.3 eV on average."}, "notes": ["Whether the gap is direct is judged in the zone of the magnetic cell, which is twice as large as the crystal's primitive cell and folds its bands.", "Spin–orbit coupling, which is left out, may narrow this gap.", "In our tests on 202 insulators with thallium, it took 0.15 eV off the gap in the median, and up to 1.0.", "HSE06 with spin–orbit coupling isn't set up here for magnets.", "The remaining notes are on the crystal's structure and ground state.", "A partly filled 5f shell has several states in r²SCAN, and a calculation can end in one that is up to 0.1 eV per atom above the lowest, with another gap and another ranking of the magnetic orders.", "The ground state's moments on uranium are the spins alone, without the orbital moments that spin–orbit coupling brings. The real moments on uranium, and their order, may be quite different, or they may vanish.", "r²SCAN puts the filled 5f levels of uranium too high and the empty ones too low, which can close a gap.", "The ground state's two gaps alone don't show whether spin–orbit coupling has inverted the bands.", "r²SCAN+rVV10 can give a metal moments that are too large, or that the real one lacks, and can choose the wrong order."], "caution": "The crystal's structure or ground state is in some doubt; see the notes after the results.", "values": {"band_gap_eV": 2.24, "gap_type": "indirect", "least_direct_gap_eV": 2.28, "band_gap_with_spin_orbit_eV": null}, "structure": {"cell": {"a": 6.895, "b": 11.962, "c": 7.759, "beta": 106.88}, "sites": [["Li", "2a", 0, 0, 0], ["Tl", "2d", 0, 0.5, 0.5], ["Tl", "4h", 0, 0.16, 0.5], ["U", "4g", 0, 0.3332, 0], ["S", "4i", 0.2788, 0, 0.8076], ["S", "8j", 0.2408, 0.1746, 0.2027]], "relaxed_in": "r²SCAN+rVV10", "starting_structure": "a calculated one from the Alexandria database"}, "ground_state": {"method": "r²SCAN+rVV10", "program": "dft", "energy_above_hull_meV_per_atom": 5, "band_gap_eV": 0.0, "band_gap_with_spin_orbit_eV": 0.09, "magnetic_order": "antiferromagnetic", "kind_of_order_is_decided_in_this_method": false}, "notes_on_the_results": {"notes": ["The structure was relaxed as a metal's, since r²SCAN+rVV10 leaves it no gap.", "The remaining notes are on the crystal's structure and ground state.", "The magnetic order is undecided, since the lowest states are too close to rank with confidence.", "The ground state's bands, in r²SCAN+rVV10, touch or overlap only slightly, and that functional can close a real gap."]}, "run_times": {"this_property": ["HSE06 single point with band energies, with its SCF unconverged, 2 runs (24 atoms, 30 k-points, bands at 6 k-points, spin-polarised): 1.9 to 4.0 min each on 32 vCPUs (AMD EPYC).", "PBEsol+U single point, 2 runs (24 atoms, 9 k-points, spin-polarised): 36 to 65 s each on 4 vCPUs (AMD EPYC).", "PBEsol+U search for the lowest filling of the orbitals (24 atoms, 9 k-points, spin-polarised, light settings): 10 min on 4 vCPUs (AMD EPYC).", "HSE06 single point with band energies (24 atoms, 30 k-points, bands at 6 k-points, spin-polarised): 1.7 h on 32 vCPUs (AMD EPYC).", "Together these used 57 vCPU-hours."]}}